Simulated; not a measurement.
{"formula": "V(CO3)2", "space_group": "I-42d", "property": "relaxed structure and formation energy", "method": {"name": "r²SCAN+U (U = 1 eV on V)", "program": "dft", "known_error": "On oxides and halides with a U in our tests, it missed measured formation enthalpies by 0.03 eV per atom and volumes by 1% on average. Its competing phases and elements may have used any of our builds. Put on one zero, their energies agreed within 0.13 meV per atom in nine of ten, but about one magnetic run in fifty ended in another state."}, "notes": ["A learned potential took the relaxation's first steps, and DFT finished it. No distortion of lower symmetry was looked for, except any that an order of spins or orbitals brings, so the crystal may be unstable against one.", "The hull is built from a list of measured and predicted phases of these elements, in the same method. Most of those were relaxed by a learned potential and then loosely by DFT, which in a few left the potential's cell as it was.", "The energies of the metals with a U, and of O₂, F₂ and Cl₂, each have a shift that is fitted to measured formation enthalpies.", "A label such as O1 counts that element's sites, in the structure's order.", "The formation energy is relative to V's fitted energy, graphite and O₂'s fitted energy.", "The relaxed crystal is itself among the listed phases, one from the Materials Project.", "In our tests on six oxides and oxyhalides of Ti or V with one d electron, the gap in r²SCAN with a U was 0.1 to 0.7 eV too narrow in three, but about 0.8 too wide in the three whose measured gaps are only 0.1 to 0.2 eV.", "r²SCAN+U can choose the wrong magnetic order, or give one to a crystal that really has none.", "A U can give moments to a compound with one d electron that really has none, as it does the metal SrVO₃, and VO₂, whose ions really pair."], "caution": "Some of these results are doubtful; see the notes after them.", "structure": {"cell": {"a": 9.779, "c": 8.969}, "sites": [["V", "8d", 0.2134, 0.25, 0.125], ["C", "16e", 0.0507, 0.202, 0.8488], ["O", "16e", 0.0673, 0.7009, 0.462], ["O", "16e", 0.0648, 0.2043, 0.9895], ["O", "16e", 0.1554, 0.1961, 0.7626]], "relaxed_in": "r²SCAN+U (U = 1 eV on V)", "before_relaxation": {"source": "a calculated one from the Alexandria database", "space_group": "I-42d", "cell": {"a": 9.966, "c": 9.16}, "sites": [["V", "8d", 0.2154, 0.25, 0.125], ["C", "16e", 0.0513, 0.2061, 0.8506], ["O", "16e", 0.0663, 0.7061, 0.4578], ["O", "16e", 0.0667, 0.2081, 0.9898], ["O", "16e", 0.1538, 0.1994, 0.7642]]}}, "values": {"formation_energy_eV_per_atom": -1.724, "energy_above_hull_meV_per_atom": 73, "band_gap_eV": 0.91, "gap_is_direct": true, "least_direct_gap_eV": 0.91, "density_g_per_cm3": 2.65, "volume_Å3_per_atom": 11.91, "magnetic_order": "antiferromagnetic", "kind_of_order_is_decided_in_this_method": true, "net_moment_μB_per_formula_unit": 0.0, "dimensions_of_bonding": 3, "is_polar": false, "nearest_neighbours_Å": {"C–O": 1.27, "V–O": 1.86}, "neighbours": {"V": "6 O (2 at 1.86 and 4 at 1.95 Å) [VO₆ octahedron, angles 83 to 93°]", "C": "3 O (1 at 1.27 and 2 at 1.28 Å)", "O1": "1 C at 1.28 Å and 1 V at 1.95 Å (C–O–V 131°)", "O2": "1 C at 1.27 Å and 1 V at 1.95 Å (C–O–V 135°)", "O3": "1 C at 1.28 Å and 1 V at 1.86 Å (C–O–V 160°)"}, "lowest_mixture_of_other_formulas": [{"formula": "CO2", "space_group": "Pa-3", "share_of_atoms": 0.667, "formation_energy_eV_per_atom": -1.463, "structure_is_from": "the Materials Project"}, {"formula": "VO2", "space_group": "P2_1/c", "share_of_atoms": 0.333, "formation_energy_eV_per_atom": -2.465, "structure_is_from": "our own calculations"}], "energy_above_that_mixture_meV_per_atom": 73}, "notes_on_the_results": {"notes": ["Through its 6 O, V shares corners with 6 C. Through its 3 O, C shares corners with 3 V.", "Another structure of this formula, one from the Materials Project in space group P2_1/c, lies 20 meV per atom below the crystal. That structure has a formation energy of −1.744 eV per atom and 10.9 Å³ per atom, and is listed with 18 atoms in its primitive cell. On its own mesh of k-points, that structure's gap is 1.1 eV in r²SCAN+U (a full calculation may find another magnetic order, and a gap that differs by about 1 eV).", "Occupations of the d shells' natural orbitals, out of 1 for each spin, with U = 1 eV on V: V, majority 0.98, 0.31 × 2, 0.25, 0.21 and minority 0.28, 0.27, 0.19, 0.16, 0.10.", "The electrons with a U may settle in several states, and this is the lowest that a search found in this cell.", "The band gap is direct, at Γ. The valence bands are as high at the zone-boundary point k = (0.5, 0, 0.5), to within 0.01 eV. Here k is in the reciprocal axes of the conventional cell."]}, "run_times": {"relaxation_and_ground_state": ["The learned potential PET-OMat, first guess at the structure, which DFT may not use (36 atoms): 11 s on 4 vCPUs (AMD EPYC).", "r²SCAN+U single point, 3 runs (36 atoms): from 43 s (45 k-points, light settings) to 75 s (3×3×3 k-mesh, spin-polarised) on 4 vCPUs (Intel Xeon), summing to 3.1 min.", "r²SCAN+U single point, 15 runs (spin-polarised): from 7 s (36 atoms, 3×3×3 k-mesh, light settings) to 2.0 min (36 atoms, 5×5×5 k-mesh) on 16 vCPUs, summing to 11 min.", "r²SCAN+U search for the lowest filling of the orbitals, 2 runs (36 atoms, 2×2×2 k-mesh, spin-polarised, light settings): 49 s to 14 min each on 4 vCPUs (Intel Xeon).", "r²SCAN+U relaxation (36 atoms, 45 k-points, spin-polarised, 8 steps): 67 s on 16 vCPUs (Intel Xeon).", "r²SCAN+U single point with band energies, 2 runs (36 atoms, 5×5×5 k-mesh, spin-polarised): 2.3 min (bands at 41 k-points) and 3.9 min (bands at 86 k-points) on 16 vCPUs (Intel Xeon).", "Together these used 6.1 vCPU-hours."]}}